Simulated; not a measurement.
{"formula": "LaSc5Al3", "space_group": "P6_3/mcm", "property": "Bader charges", "method": {"name": "r²SCAN, with Bader's analysis of the density", "program": "our DFT code", "known_error": "In our tests on over 100 crystals, our DFT code's and VASP's mean charges of an element differed by 0.01 e in the median, and by about 0.3 e at most, in perchlorates, where our DFT code's match a calculation with all the electrons."}, "notes": ["A Bader charge is not an oxidation state: in a salt it's usually smaller, and in an alloy it also counts how the atoms share the space.", "Our own script averages the atoms' charges, and gives any maximum of the density on a bond between two like atoms of a non-metal or metalloid to those atoms.", "Electrons between the atoms, as in an electride, count as an atom's unless the density has a maximum there."], "structure": {"cell": {"a": 8.671, "c": 6.268}, "sites": [["La", "2b", 0, 0, 0], ["Sc", "4d", "1/3", "2/3", 0], ["Sc", "6g", 0.3345, 0, 0.25], ["Al", "6g", 0.6545, 0, 0.25]], "relaxed_in": "r²SCAN", "starting_structure": "a calculated one from the Alexandria database"}, "values": {"mean_charges_e": {"La": 0.47, "Sc": 1.23, "Al": -2.2}, "mean_basin_volumes_Å3": {"La": 25.6, "Sc": 14.4, "Al": 35.4}}, "ground_state": {"method": "r²SCAN", "program": "our DFT code", "energy_above_hull_meV_per_atom": 63, "magnetic_order": "none"}, "run_times": {"this_property": ["Our DFT code, r²SCAN single point with Bader charges (18 atoms, 288 k-points): 18 s on 16 vCPUs (AMD EPYC)."]}}